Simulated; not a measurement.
{"formula": "ZnSe", "space_group": "F-43m", "property": "point defect", "of": {"defect": "La on Zn's site"}, "method": {"name": "HSE06 supercell at one k-point, with the atoms relaxed from where r²SCAN left them after a search in PBEsol, and corrected for its size, with r²SCAN's changes of energy in a larger supercell of 128 atoms", "program": "VASP 6.6.1, with our DFT code for the band gap and the permittivities, and pydefect 0.10.1 for the correction", "known_error": "Twenty donors' levels were 0.13 eV from measured ones on average, but the eight deeper than 0.1 eV were 0.3 off and the worst 1.2; those tests had no larger supercell and no relaxation in the hybrid. This method failed a later check on impurities of many sorts, though it would have passed without the cases in Ge. It missed 11 of 52 measured levels, and we allowed at most a fifth. With each missed one put at a band edge, it was off by 17% of the gap on average, and a guess of mid-gap by 24%. That leaves out 54 more, which it hadn't settled or hadn't been run for. Of the 33 in hosts other than Ge it missed 2, and was off by 9%, against that guess's 24%."}, "notes": ["Charges from +1 to −1 were calculated, in a supercell of 54 atoms whose images lie 12.0 Å apart. There, at one mean-value k-point, away from Γ, VASP relaxed twelve defect structures with PBEsol, and then, with r²SCAN, the best at each charge that the defect held. A relaxation stops, often at its first step in the second functional, once it is predicted to gain under 4 meV more in the first or 8 meV in the second, and that gain is counted. One that runs out of steps may have up to 50 meV left. The size correction (after Kumagai and Oba) uses a static permittivity of 9.5.", "Only the nearest neighbours are listed, so longer bonds may be left out.", "The remaining notes are on the crystal's structure and ground state.", "The gap in r²SCAN is typically 20 to 30% too narrow, by our tests."], "caution": "Some of these results are doubtful; see the notes after them.", "values": {"host_band_gap_eV": 2.42, "stable_charges": [1, 0], "transition_levels": [{"charges": "+1/0", "above_valence_band_eV": 2.4, "below_conduction_band_eV": 0.02, "kind": "shallow donor"}]}, "structure": {"cell": {"a": 5.666}, "sites": [["Zn", "4a", 0, 0, 0], ["Se", "4c", 0.25, 0.25, 0.25]], "relaxed_in": "r²SCAN", "starting_structure": "a measured one from the Crystallography Open Database"}, "ground_state": {"method": "r²SCAN", "program": "our DFT code", "energy_above_hull_meV_per_atom": 0, "magnetic_order": "none"}, "notes_on_the_results": {"notes": ["VASP then relaxed the perfect cell and three of the defect's structures in HSE06, on the same lattice. The perfect cell's atoms hardly moved. The valence-band top is the perfect cell's highest level, moved by r²SCAN's step from its k-point to the true top, and the gap of 2.4 eV is HSE06's by our DFT code.", "With r²SCAN, VASP also relaxed the states that are stable or nearly so in a larger supercell, of 128 atoms whose images lie 16.0 Å apart, and corrected them likewise. That changed their energies by −0.01 eV at +1. HSE06 wasn't run in that cell, and its energies at those charges are given the same changes.", "As the Fermi level rises through the gap, the defect's charge goes from +1 to 0. (+1/0) is shallow: no deeper state of its electron was found, and a hydrogen-like model with a calculated band mass of 0.14 free-electron masses binds it by roughly 0.021 eV. No negative state was found to be stable in the gap.", "Counting from the valence-band top, the study from r²SCAN's energies, in the same gap, has (+1/0) shallow, about 0.021 eV from the conduction-band bottom by a hydrogen-like model.", "At a charge of +1, it has 4 Se at 2.78 to 3.05 Å, where Zn had 4 Se at 2.45 Å, and lies 1.0 Å off the site.", "The defect's own relaxation in HSE06 gained 0.01 eV at +1, 0.09 eV at 0 and 0.03 eV at −1.", "Where La has a partly filled d or f shell, its levels are less sure, since its starting structures and spins come from semilocal functionals, and a hybrid too can misplace such a shell. At a charge of −1 the extra electrons spread widely from each of the search's usual starting structures that settled in PBEsol, whose conduction band lies too low. So four distorted starting structures were relaxed again at a k-point where that band lies 0.85 eV higher. The lowest structure that kept those electrons localised was relaxed in r²SCAN at the usual k-point, and kept them there too.", "A shallow level's depth isn't the hybrid's own, since the model takes its mass and permittivity from the study in r²SCAN. HSE06 often makes so wide a gap too narrow, by a few tenths of an eV or, in the widest, by over 2 eV, so levels may lie further from one edge or both than is given, and one just inside the true gap may be missed.", "The functionals r²SCAN, HSE06 and DD-RSH-CAM agree that this defect can turn positive (a donor level), and that it is stable at a charge of +1 and 0. A level counts here however deep it is, and needn't dope the crystal. The one level that can be compared is (+1/0): r²SCAN, HSE06 and DD-RSH-CAM make it shallow by the same hydrogen-like model, and differ by under 1% of the gap. These results aren't independent: each hybrid starts from r²SCAN's structures and spins and tries no other charge, and r²SCAN takes HSE06's band edges.", "Across a series of dopants on Zn's site in this crystal, r²SCAN, HSE06 and DD-RSH-CAM mostly agree on the trend of the levels that all three give as values. Among 9 dopants, 42 pairs of those levels have the same charges and lie at least 5% of the gap apart in some functional, and all three put 40 of these pairs in the same order. That leaves out any level that one of them doesn't settle, on which they may agree less. On whether a dopant can turn positive, negative, both or neither anywhere in the gap, they agree for 8 of the 11 whose stable charges all three give."]}, "run_times": {"this_property": ["Our DFT code, r²SCAN single point (2 atoms, 6×6×6 k-mesh): 4 s on 4 vCPUs (Intel Xeon).", "Our DFT code, HSE06 single point (2 atoms, 6×6×6 k-mesh): 4 s on 16 vCPUs (Intel Xeon).", "Our DFT code, r²SCAN single point with band energies (2 atoms, 7×7×7 k-mesh, bands at 4 k-points): 4 s on 4 vCPUs (Intel Xeon).", "Our DFT code, r²SCAN DFPT Γ-point phonons, permittivity and Born charges with their ground state (2 atoms, 7×7×7 k-mesh, 10×10×10 k-mesh for the density and further k-points of its own for the field's response): 21 s on 4 vCPUs (Intel Xeon).", "pydefect, finite-size charge corrections, 18 runs: 2 to 3 s each on 4 vCPUs (AMD EPYC), summing to 40 s.", "Its runs, timed or not, include those on the perfect crystal, and the semilocal search for the defect's structures."]}}